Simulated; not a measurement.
{"material": "amorphous SiO₂/largely crystalline HfO₂ with an oxide layer of 75% Nb and 25% Al", "family": "dipole layers between amorphous silica and largely crystalline hafnia", "design": {"dopant": "Nb", "codopant": "Al", "share": 25}, "added_cations_1e14_per_cm2": {"Al": 1.81, "Nb": 5.44}, "method": "Learned potentials made this structure. NEP89 quenched the two films, and PET-MAD relaxed them, and then, with every mass set to 25 u, melted the middle of the stack at 5000 K, held it at 3200 K for 4.5 ps, cooled it to 1400 K in 9 ps and then to 100 K, and relaxed it. r²SCAN at 500 eV (PAW, Γ point, dipole correction) then relaxed it for up to 12 steps, towards 0.12 eV/Å. Atoms tagged 0 stayed where the potentials put them, and those tagged 2 moved as one body. The undoped stacks' and crystalline oxides' values were calculated beforehand in the DFT code, with the same PAW files. A threshold shift is the vacuum step of a blank, which is the same stack with a layer of HfO₂, less this stack's.", "check_against_measurements": "This method missed its check: for six elements, differences between mean shifts were 0.32 V off, where 0.25 was allowed and predicting no change gives 0.44. That supports a large change's direction, and not its size. The other quantities are unchecked. Measured with Al alone, in other stacks: +40 mV for each 10¹⁴/cm² (Suarez-Segovia et al., IEEE Electron Device Letters), and +0.12 V for 0.56 nm of its oxide (Zheng et al., IEEE Transactions on Electron Devices, 2022). No measured shift was compared for Nb.", "limits": "There is no silicon channel, gate metal or fixed charge, and the layer was put at the interface by hand. The potentials have no explicit long-range electrostatics. PET-MAD's energies favour large dipoles more than r²SCAN's do, so it probably exaggerates differences between layers. The slab's free faces can set its gap. The melt's height is fixed by an assumed volume for each oxide, which the added thickness mostly repeats.", "note": "This is one small glass. Its step scatters from glass to glass by 0.6 to 1.2 V, depending on the layer, so only the mean of many is a prediction. A state's shares are as the DFT code divides it among the atoms, and another division would give other shares.", "zero_of_the_shifts": "The blank only adds HfO₂ to HfO₂, which should shift nothing, yet its vacuum step lies 0.26 ± 0.05 V from that of the stack with no layer, for an unknown cause. So the zero of these shifts is unsure by about that much, and those from the blank were mostly more negative than the measured ones. This layer's mean shift is negative from the blank and positive from the stack with no layer, so the calculation doesn't show which way it moves a threshold.", "threshold_shift_of_all_cells_V": {"mean": -0.023, "standard_error": 0.067, "cells": 127, "mean_from_the_stack_with_no_layer": 0.238}, "r2SCAN": {"vacuum_step_hafnia_less_silica_eV": -1.872, "slab_gap_eV": 3.313, "highest_filled_state_shares": {"Si": 0.0, "O": 0.95, "Hf": 0.05, "Nb": 0.0, "Al": 0.0}, "lowest_empty_state_shares": {"Si": 0.0, "O": 0.35, "Hf": 0.05, "Nb": 0.6, "Al": 0.0}, "threshold_shift_V": 0.256, "largest_force_left_eV_per_angstrom": 0.886, "dopants": {"Al": {"effective_coordination_number": 3.86, "oxygen_bond_angstrom": 1.774, "share_of_its_oxygens_on_Si": 0.75, "share_of_its_oxygens_on_Hf": 0.25}, "Nb": {"effective_coordination_number": 4.86, "oxygen_bond_angstrom": 1.938, "share_of_its_oxygens_on_Si": 0.22, "share_of_its_oxygens_on_Hf": 0.67}}, "Si_O_Si_bridges": 41, "oxygens_on_one_Si": 14, "O_O_bonds": 0}, "structure_from_the_learned_potentials": {"cell_angstrom": [10.5, 10.5, 29.0], "elements": "Si O Si O O O O O O Si O O O O Si Si O Si O Si O O O O Si O Si Si O O Si O O Si Si Si O O O Si O Si O O O Si Si Si Si O O O O O O O O O O O Si Si O O Si O O Si O O O O Hf O O O O O O O O O O O Hf Hf Hf O Hf O O O O O Hf Hf O O Hf O Hf O O O Hf O O O O Hf Hf O O Hf O O O O Hf Hf O O Hf Hf O O Hf O O Hf O O O Hf Hf O O O Hf O Hf O Hf O O O O Nb Al Nb O Nb O O O O O O O O O O O Nb O Nb Al O O Nb", "tags": "11101010110010101110000110000110000010011010110111100110111000100001110011112122211211121222111221212222121122212221211121121112211112211221222211111111111111111111111111", "positions_angstrom": [[6.114, 3.024, 13.96], [10.436, 0.758, 10.029], [2.714, 8.177, 11.653], [9.895, 1.526, 6.014], [1.237, 3.606, 13.278], [2.95, 8.216, 5.292], [3.994, 7.445, 12.37], [3.954, 6.67, 8.717], [3.256, 2.242, 12.375], [9.895, 0.638, 11.56], [7.539, 0.433, 5.246], [5.524, 9.154, 5.217], [1.497, 7.107, 11.528], [8.316, 4.594, 7.658], [6.702, 9.292, 10.697], [4.426, 3.384, 8.54], [6.678, 9.857, 14.329], [7.245, 4.301, 8.916], [1.523, 2.63, 10.546], [0.412, 2.685, 6.557], [1.203, 8.597, 7.204], [1.874, 0.763, 8.182], [1.94, 2.366, 6.141], [7.288, 5.648, 9.863], [7.986, 6.418, 11.117], [10.326, 4.081, 5.992], [7.068, 9.426, 5.688], [8.041, 10.284, 8.287], [0.317, 2.795, 8.186], [5.627, 8.611, 9.701], [0.417, 3.962, 14.669], [9.375, 7.399, 7.238], [2.1, 6.208, 6.787], [9.219, 7.242, 5.62], [4.06, 9.236, 5.947], [2.875, 1.327, 6.992], [8.656, 1.599, 11.843], [3.12, 4.274, 8.212], [8.546, 5.795, 5.295], [4.373, 3.164, 11.661], [6.213, 0.165, 11.404], [1.636, 7.568, 6.014], [7.459, 7.977, 11.325], [5.764, 4.244, 8.187], [7.331, 2.982, 9.867], [1.652, 2.455, 12.196], [8.265, 1.59, 6.123], [4.229, 8.259, 9.003], [0.49, 6.782, 10.313], [4.474, 2.89, 10.091], [7.87, 10.042, 9.82], [0.289, 7.352, 5.087], [3.415, 0.221, 5.948], [9.598, 6.204, 10.892], [3.121, 8.706, 10.146], [9.588, 9.929, 7.951], [5.866, 2.692, 12.313], [2.174, 9.269, 12.714], [0.707, 1.157, 12.548], [7.849, 1.303, 7.702], [10.303, 8.498, 8.001], [2.657, 5.803, 8.261], [1.371, 5.885, 9.272], [7.112, 9.356, 7.32], [8.732, 4.411, 6.114], [4.313, 8.902, 7.498], [8.168, 8.371, 5.086], [0.956, 1.731, 9.245], [9.952, 8.221, 14.346], [0.055, 8.127, 9.531], [4.19, 2.051, 7.638], [7.878, 3.098, 5.621], [4.2, 4.785, 18.634], [4.911, 6.709, 17.912], [2.527, 0.672, 18.32], [0.864, 0.731, 20.275], [0.815, 4.234, 23.913], [2.512, 8.685, 18.259], [4.317, 4.235, 23.913], [0.816, 9.484, 23.914], [9.568, 1.825, 21.904], [4.315, 0.708, 20.227], [7.983, 4.545, 16.431], [7.816, 9.482, 23.913], [8.106, 9.698, 18.62], [2.586, 2.053, 19.73], [6.126, 7.365, 19.803], [4.318, 9.483, 23.913], [2.524, 7.341, 19.828], [6.067, 9.8, 22.094], [6.065, 1.827, 21.904], [9.568, 9.8, 22.093], [7.471, 7.146, 15.225], [7.717, 0.719, 20.122], [9.551, 1.931, 19.805], [2.566, 8.333, 23.484], [4.313, 7.043, 23.851], [6.002, 4.01, 18.294], [9.568, 3.083, 23.486], [9.768, 5.446, 18.315], [4.317, 5.668, 22.383], [7.819, 4.234, 23.914], [7.819, 7.042, 23.854], [4.318, 1.793, 23.86], [9.645, 7.094, 19.79], [2.566, 4.552, 22.095], [8.04, 3.177, 19.346], [4.263, 8.434, 20.099], [9.568, 4.547, 22.091], [6.067, 3.083, 23.487], [9.568, 8.332, 23.485], [7.808, 5.854, 20.219], [0.817, 7.041, 23.858], [4.318, 0.421, 22.388], [2.561, 7.079, 21.9], [4.312, 5.906, 20.264], [0.818, 1.792, 23.859], [9.246, 0.164, 14.611], [6.03, 0.536, 15.991], [0.879, 9.838, 18.669], [2.569, 1.83, 21.905], [5.308, 1.959, 14.832], [7.925, 5.294, 14.411], [2.567, 3.085, 23.488], [0.83, 8.479, 20.171], [0.586, 3.161, 19.277], [4.206, 9.866, 18.6], [6.068, 4.551, 22.095], [6.068, 7.076, 21.902], [6.04, 2.156, 19.627], [8.002, 8.387, 20.136], [7.253, 6.698, 17.958], [4.33, 3.211, 20.014], [7.818, 0.418, 22.386], [0.816, 5.67, 22.384], [7.691, 1.427, 16.377], [9.783, 9.677, 12.168], [7.817, 1.792, 23.856], [0.818, 0.42, 22.387], [5.543, 1.062, 18.008], [7.819, 5.667, 22.384], [9.57, 7.076, 21.902], [6.067, 8.333, 23.483], [2.568, 9.804, 22.096], [5.767, 4.587, 14.268], [4.206, 4.696, 12.062], [9.675, 0.573, 18.351], [7.81, 4.868, 18.175], [8.777, 1.834, 15.081], [5.883, 7.673, 16.563], [2.409, 5.964, 18.218], [1.06, 4.658, 18.014], [1.293, 10.177, 15.322], [7.566, 9.248, 16.647], [7.732, 3.026, 14.158], [2.711, 3.486, 18.164], [1.063, 4.485, 16.172], [6.144, 9.03, 18.652], [2.705, 5.665, 14.273], [4.935, 6.952, 15.199], [9.852, 5.114, 14.319], [7.605, 5.736, 12.531], [4.857, 9.344, 16.557], [0.62, 9.657, 13.794], [9.759, 8.514, 18.251], [8.255, 9.043, 14.839], [7.085, 1.753, 11.136], [10.272, 2.612, 15.212], [0.867, 5.919, 20.251], [4.22, 5.966, 13.56]]}, "structure_after_r2SCAN": {"cell_angstrom": [10.5, 10.5, 29.0], "elements": "Si O Si O O O O O O Si O O O O Si Si O Si O Si O O O O Si O Si Si O O Si O O Si Si Si O O O Si O Si O O O Si Si Si Si O O O O O O O O O O O Si Si O O Si O O Si O O O O Hf O O O O O O O O O O O Hf Hf Hf O Hf O O O O O Hf Hf O O Hf O Hf O O O Hf O O O O Hf Hf O O Hf O O O O Hf Hf O O Hf Hf O O Hf O O Hf O O O Hf Hf O O O Hf O Hf O Hf O O O O Nb Al Nb O Nb O O O O O O O O O O O Nb O Nb Al O O Nb", "tags": "11101010110010101110000110000110000010011010110111100110111000100001110011112122211211121222111221212222121122212221211121121112211112211221222211111111111111111111111111", "positions_angstrom": [[6.342, 3.053, 13.832], [10.506, 0.681, 10.037], [2.777, 8.241, 11.622], [9.895, 1.526, 6.014], [1.525, 3.611, 13.071], [2.95, 8.216, 5.292], [4.091, 7.445, 12.166], [3.954, 6.67, 8.717], [3.391, 2.062, 12.273], [9.964, 0.579, 11.559], [7.539, 0.433, 5.246], [5.524, 9.154, 5.217], [1.504, 7.232, 11.54], [8.316, 4.594, 7.658], [6.685, 9.297, 10.655], [4.426, 3.384, 8.54], [7.147, 10.154, 13.739], [7.247, 4.355, 8.884], [1.608, 2.574, 10.465], [0.412, 2.685, 6.557], [1.203, 8.597, 7.204], [1.874, 0.763, 8.182], [1.94, 2.366, 6.141], [7.293, 5.793, 9.694], [7.983, 6.446, 10.999], [10.326, 4.081, 5.992], [7.068, 9.426, 5.688], [8.041, 10.284, 8.287], [0.317, 2.795, 8.186], [5.65, 8.534, 9.692], [0.674, 4.042, 14.411], [9.375, 7.399, 7.238], [2.1, 6.208, 6.787], [9.219, 7.242, 5.62], [4.06, 9.236, 5.947], [2.875, 1.327, 6.992], [8.705, 1.514, 11.773], [3.12, 4.274, 8.212], [8.546, 5.795, 5.295], [4.481, 3.065, 11.618], [6.182, 0.224, 11.231], [1.636, 7.568, 6.014], [7.47, 8.014, 11.402], [5.764, 4.244, 8.187], [7.409, 3.075, 9.866], [1.808, 2.376, 12.078], [8.265, 1.59, 6.123], [4.23, 8.256, 8.988], [0.524, 6.834, 10.323], [4.546, 2.82, 10.049], [7.922, 9.949, 9.811], [0.289, 7.352, 5.087], [3.415, 0.221, 5.948], [9.608, 6.27, 10.874], [3.126, 8.773, 10.099], [9.588, 9.929, 7.951], [6.004, 2.684, 12.221], [2.362, 9.363, 12.733], [0.803, 1.117, 12.492], [7.849, 1.303, 7.702], [10.303, 8.498, 8.001], [2.657, 5.803, 8.261], [1.398, 5.909, 9.307], [7.112, 9.356, 7.32], [8.732, 4.411, 6.114], [4.313, 8.902, 7.498], [8.168, 8.371, 5.086], [0.962, 1.699, 9.211], [10.544, 8.34, 14.327], [0.073, 8.164, 9.533], [4.19, 2.051, 7.638], [7.878, 3.098, 5.621], [4.713, 4.868, 18.054], [5.444, 6.815, 17.381], [3.079, 0.8, 17.735], [1.375, 0.803, 19.655], [1.334, 4.324, 23.31], [3.102, 8.778, 17.686], [4.835, 4.324, 23.31], [1.335, 9.573, 23.31], [10.087, 1.914, 21.301], [4.816, 0.806, 19.691], [8.479, 4.564, 16.014], [8.335, 9.572, 23.31], [8.645, 9.865, 17.824], [3.079, 2.151, 19.156], [6.665, 7.504, 19.212], [4.836, 9.572, 23.31], [3.077, 7.45, 19.226], [6.586, 9.89, 21.49], [6.584, 1.917, 21.301], [10.086, 9.889, 21.49], [7.983, 7.288, 14.521], [8.245, 0.81, 19.479], [10.079, 1.973, 19.22], [3.085, 8.422, 22.881], [4.832, 7.132, 23.248], [6.527, 4.091, 17.79], [10.086, 3.173, 22.883], [10.225, 5.622, 17.847], [4.836, 5.757, 21.78], [8.338, 4.323, 23.311], [8.338, 7.131, 23.251], [4.837, 1.883, 23.257], [10.169, 7.328, 19.159], [3.085, 4.642, 21.492], [8.589, 3.303, 18.86], [4.82, 8.537, 19.564], [10.086, 4.637, 21.488], [6.586, 3.172, 22.884], [10.086, 8.422, 22.882], [8.243, 5.984, 19.643], [1.336, 7.131, 23.254], [4.837, 0.51, 21.785], [3.08, 7.168, 21.297], [4.82, 5.992, 19.678], [1.336, 1.882, 23.256], [9.671, 0.22, 14.467], [6.431, 0.527, 15.571], [1.436, 9.957, 17.849], [3.087, 1.92, 21.302], [5.508, 2.003, 14.683], [8.206, 5.293, 14.096], [3.086, 3.174, 22.885], [1.329, 8.549, 19.448], [1.093, 3.286, 18.834], [4.716, 9.974, 18.089], [6.587, 4.64, 21.492], [6.586, 7.165, 21.298], [6.55, 2.257, 19.066], [8.534, 8.547, 19.434], [7.776, 6.815, 17.354], [4.827, 3.303, 19.439], [8.337, 0.507, 21.783], [1.335, 5.759, 21.781], [8.099, 1.337, 16.24], [9.757, 9.604, 12.216], [8.336, 1.881, 23.252], [1.337, 0.51, 21.784], [5.911, 1.171, 17.496], [8.338, 5.756, 21.781], [10.089, 7.165, 21.299], [6.586, 8.422, 22.88], [3.087, 9.894, 21.493], [6.013, 4.596, 14.167], [4.277, 4.591, 12.0], [10.236, 0.714, 17.696], [8.324, 4.973, 17.761], [9.101, 1.862, 14.921], [6.42, 7.815, 16.059], [2.96, 6.087, 17.641], [1.544, 4.828, 17.671], [1.661, 10.109, 15.663], [7.949, 9.259, 15.919], [7.957, 2.959, 13.981], [3.17, 3.618, 17.639], [1.333, 4.632, 15.824], [6.657, 9.146, 17.998], [3.086, 5.755, 14.247], [5.488, 7.095, 14.67], [10.109, 5.119, 13.852], [7.543, 5.591, 12.276], [5.252, 9.427, 16.009], [0.994, 9.846, 14.019], [10.246, 8.649, 17.538], [8.612, 9.069, 13.916], [7.153, 1.769, 11.04], [10.568, 2.682, 14.989], [1.426, 5.979, 19.614], [4.503, 5.986, 13.352]]}, "run_times": ["melt and quench of 2 cells with the learned potential PET-MAD, 64 runs (170 atoms): 2,141 to 6,332 s each on 4 vCPUs (AMD EPYC, Intel Xeon).", "r²SCAN relaxation, 128 runs (170 atoms): 119 to 1,205 s each on 16 vCPUs (AMD EPYC, Intel Xeon).", "HSE06 single point, 4 runs (170 atoms): 407 to 812 s each on 16 vCPUs (AMD EPYC)."]}